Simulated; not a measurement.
{"formula": "Ti5Sn3", "space_group": "P6_3/mcm", "property": "lattice thermal conductivity", "of": {"temperature_K": 300}, "method": {"name": "the phonons' Boltzmann equation with three-phonon, four-phonon and isotope scattering but none by electrons, and wave-like tunnelling between branches, on forces from r²SCAN", "program": "The DFT code, phono3py 4.13 and FourPhonon 1.3, with our own scripts for the force constants", "known_error": "In our test on six metals, against the lattice's part in published calculations that have the electrons' scattering, three came within 15% and three were about 2 to 4 times too high, and four carbides and nitrides that we checked for their high values were 4 to 9 times too high."}, "notes": ["The conductivity is a mean over directions, for the perfect lattice as it is at 0 K, whether or not that survives to this temperature.", "The force constants were fitted to the forces in 54 randomly displaced supercells, without the long-range forces of Born charges, which need a gap.", "In r²SCAN the crystal has no gap, or one of under 0.1 eV. Heat that electrons carry, which is most of a good metal's, is left out, and so is their scattering of phonons. In our test, InAs, InSb and black phosphorus, whose calculated gaps are under 0.1 eV, came within 13% of their measured conductivities. Cu, TiC and θ-TaN came within 15% of the lattice's part in published calculations that have that scattering, but W was 4 times as high. Al was about 2 to 3.5 times as high as published even without it.", "The strongest bonds set the cubic forces' share, which says little of a loosely held atom.", "The carriers' medians are weighted by the heat that each mode carries, and that of the free path needn't be the product of the other two. These medians follow whichever modes still carry the heat, so more scattering can raise them.", "Branches are counted from the lowest at each wavevector.", "The phonons' mesh has 441 wavevectors, and a listed mode's share of the heat is that of all its equivalent wavevectors together. The modes nearest Γ also stand for the longer waves that the mesh misses, so their shares, and those of the lowest frequencies, depend on the mesh.", "Tunnelling between branches is in the conductivity, and is left out of the shares of the heat and of the medians. Tunnelling isn't calculated again for any figure in grains, with one isotope or without four-phonon scattering.", "The grains' walls are taken to scatter every phonon.", "The heat capacity and the diffusivity too are the vibrations' alone.", "The supercells' electrons are smeared by 0.2 eV, which weakens any anomaly that comes from the Fermi surface.", "Wavevectors q are in the reciprocal axes of the conventional cell.", "The values leave out spin–orbit coupling."], "structure": {"cell": {"a": 8.04, "c": 5.426}, "sites": [["Ti", "4d", "1/3", "2/3", 0], ["Ti", "6g", 0.2441, 0, 0.25], ["Sn", "6g", 0.6088, 0, 0.25]], "relaxed_in": "r²SCAN", "starting_structure": "a measured one from the Crystallography Open Database"}, "values": {"conductivity_W_per_m_K": 5.9, "conductivity_by_axis_W_per_m_K": {"a": 4.5, "b": 4.5, "c": 8.7}, "isotopically_pure_conductivity_W_per_m_K": 6.2, "conductivity_in_100_nm_grains_W_per_m_K": 4.3, "lattice_thermal_diffusivity_mm2_per_s": 2.9, "isochoric_heat_capacity_MJ_per_m3_K": 2.03, "heat_carriers": {"median_free_path_nm": 24, "median_speed_km_per_s": 2.2, "median_lifetime_ps": 10, "percent_of_heat_capacity_that_carries_half_the_heat": 2.3}, "frequency_below_which_heat_is_carried_cm-1": {"50%": 68, "90%": 178}, "percent_of_heat_by_frequency_cm-1": {"0 to 25": 6, "25 to 50": 31, "50 to 75": 17, "75 to 100": 16, "100 to 125": 10, "125 to 150": 5, "150 to 175": 4, "175 to 200": 2, "200 to 225": 1, "225 to 250": 3, "over 250": 5}, "percent_of_heat_by_branch": {"1": 16, "2": 16, "3": 20, "4": 4, "5": 5, "6": 4, "7 to 48": 34}, "modes_that_carry_the_most_heat": [{"branch": 3, "at": "q = (1/7, 0, 0)", "equivalent_wavevectors": 6, "frequency_cm-1": 37, "speed_km_per_s": 5.2, "lifetime_ps": 45, "percent_of_heat": 6.9}, {"branch": 3, "at": "q = (1/7, 0, 1/9)", "equivalent_wavevectors": 12, "frequency_cm-1": 48, "speed_km_per_s": 4.5, "lifetime_ps": 26, "percent_of_heat": 5.5}, {"branch": 2, "at": "q = (1/7, 0, 0)", "equivalent_wavevectors": 6, "frequency_cm-1": 19, "speed_km_per_s": 2.6, "lifetime_ps": 62, "percent_of_heat": 2.5}, {"branch": 2, "at": "q = (1/7, 0, 1/9)", "equivalent_wavevectors": 12, "frequency_cm-1": 33, "speed_km_per_s": 3.3, "lifetime_ps": 21, "percent_of_heat": 2.5}, {"branch": 1, "at": "q = (1/7, 0, 1/9)", "equivalent_wavevectors": 12, "frequency_cm-1": 25, "speed_km_per_s": 2.7, "lifetime_ps": 32, "percent_of_heat": 2.4}, {"branch": 1, "at": "q = (1/7, 0, 0)", "equivalent_wavevectors": 6, "frequency_cm-1": 17, "speed_km_per_s": 2.5, "lifetime_ps": 48, "percent_of_heat": 1.8}, {"branch": 3, "at": "q = (0, 0, 1/9)", "equivalent_wavevectors": 2, "frequency_cm-1": 39, "speed_km_per_s": 5.5, "lifetime_ps": 26, "percent_of_heat": 1.7}, {"branch": 2, "at": "q = (1/7, 1/7, 1/9)", "equivalent_wavevectors": 12, "frequency_cm-1": 43, "speed_km_per_s": 3.2, "lifetime_ps": 18, "percent_of_heat": 1.5}], "heat_capacity_weighted_anharmonic_linewidth_percent_of_frequency": 0.76, "cubic_forces_at_classical_thermal_displacements_percent_of_harmonic": 14, "four_phonon_percent_of_heat_carrying_phonons_scattering": 7, "tunnelling_percent_of_conductivity": 4}, "ground_state": {"method": "r²SCAN", "program": "dft", "energy_above_hull_meV_per_atom": 0, "magnetic_order": "none"}, "notes_on_the_results": {"notes": ["The conductivity would be 8% higher without four-phonon scattering, and 2% lower in the relaxation-time approximation.", "Our own correction for the longest sound waves, which phono3py's mesh samples poorly, gives 10% of the conductivity.", "A separate calculation of its harmonic spectrum, by frozen waves, found no imaginary mode at its own wavevectors."]}, "run_times": {"this_property": ["Drawing of randomly displaced supercells: 1 s on 4 vCPUs (Intel Xeon).", "r²SCAN single point, 58 runs: from 37 s (48 atoms, 18 k-points) to 15 min (80 atoms, 36 k-points) on 16 vCPUs, summing to 2.8 h.", "phono3py and FourPhonon, phonon Boltzmann transport with three-phonon scattering and randomly sampled four-phonon processes, after a fit of force constants to given forces (16 atoms, 441 three-phonon q-points): 1.7 min on 16 vCPUs (Intel Xeon).", "Together these used 46 vCPU-hours."]}}